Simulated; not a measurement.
{"formula": "Na6OSe2", "space_group": "P-3m1", "property": "orbital make-up of the electronic states", "method": {"name": "r²SCAN, with Löwdin's projections of the states", "program": "our DFT code", "known_error": "In our tests on 61 crystals, our DFT code and VASP agreed within 0.05 eV on a centre and 1 point on a share nine times in ten, but another choice of orbitals often changes a share by 10 to 60% of itself, and typically moves a centre by 0.1 eV, or by 0.3 for an early metal's d and 0.7 for a metal's p."}, "notes": ["Our DFT code projects the states on free atoms' orbitals, made orthogonal by Löwdin's method, and our own script averages over energy, so counts and shares are approximate.", "A shell's centre is the mean energy of the middle 80% of its filled states, over all its element's atoms, and its marks are the means around their 10% and 90% points. Its count includes its share of the bonds, so a formally empty shell has one too.", "What a shell has below the lowest energy that is counted, as in the 2s bands of N, O and F, is left out, so its count can be short.", "Energies are from the valence-band top, and states are counted down to −12 eV. A shell may have gaps between its marks, so its centre is a mean and needn't be a level. Weight in a distant band can pull a mark far out, and the centre too.", "The shares of the highest filled and the lowest empty state are means over any states that are degenerate with them. Those within 0.3 eV can differ, since a flatter band nearby can outweigh that state.", "These states are calculated without spin–orbit coupling, which would split Se 4p.", "The remaining notes are on the crystal's structure and ground state.", "The gap in r²SCAN is typically 20 to 30% too narrow, by our tests."], "caution": "Some of these results are doubtful; see the notes after them.", "values": {"filled_shells": {"O 2p": {"electrons_per_atom": 5.4, "centre_eV": -0.58, "lower_mark_eV": -1.4, "upper_mark_eV": -0.2}, "Se 4p": {"electrons_per_atom": 5.3, "centre_eV": -1.13, "lower_mark_eV": -2.0, "upper_mark_eV": -0.3}}, "shares_within_0.3_eV_of_the_valence_band_top_percent": {"O 2p": 50, "Se 4p": 48, "the rest": 3}, "shares_within_0.3_eV_of_the_conduction_band_bottom_percent": {"Se 4p": 5, "O 2p": 1, "the rest": 94}, "shares_of_the_highest_filled_state_percent": {"Se 4p": 51, "O 2p": 47, "the rest": 2}, "shares_of_the_lowest_empty_state_percent": {"the rest": 100}}, "structure": {"cell": {"a": 6.583, "c": 4.783}, "sites": [["Na", "6i", 0.1728, 0.8272, 0.2268], ["O", "1a", 0, 0, 0], ["Se", "2d", "1/3", "2/3", 0.7262]], "relaxed_in": "r²SCAN", "starting_structure": "a calculated one from the Alexandria database"}, "ground_state": {"method": "r²SCAN", "program": "our DFT code", "energy_above_hull_meV_per_atom": 47, "magnetic_order": "none"}, "notes_on_the_results": {"notes": ["The rest of the states lies in shells that aren't named, such as most elements' outer s, or in no orbital, as between the atoms. At the conduction-band bottom it is so large that the named shells are a poor description. Most metals' empty p shells aren't projected on, so their neighbours' counts and shares take in part of that weight."]}, "run_times": {"this_property": ["Our DFT code, r²SCAN single point with density of states (9 atoms, 150 k-points, 1,200-point k-mesh for the density of states): 11 s on 16 vCPUs (Intel Xeon)."]}}